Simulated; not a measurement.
{"formula": "Ag3HfF7", "space_group": "Cm", "property": "Raman spectrum", "method": {"name": "harmonic modes at Γ, from force constants, Born charges and Raman tensors by perturbation theory in r²SCAN, with Placzek's formula for a powder's areas at 532 nm and 300 K, off resonance", "program": "The DFT code, with our own scripts for the modes, their symmetries and their areas", "known_error": "In our tests on 40 insulators, half of 110 measured Raman lines were met within 1.4%, and nine in ten within 7%; the line of largest area was the one that is measured strongest in 8 of 10 crystals (whose spectra we took from memory), and no efficiency was set against a measured one."}, "notes": ["Strongest means of largest area. Widths aren't calculated, and a narrow line may stand taller.", "Only a few kinds of bond are examined in naming a mode's motion, so it may also stretch others.", "Polar modes are given at their transverse frequencies, with only the Raman area that is scattered within about 15 cm⁻¹ of those. Their longitudinal and oblique waves scatter at other frequencies, and are left out of the lines, the total and the shares.", "Stability away from Γ wasn't calculated.", "The values leave out spin–orbit coupling.", "The remaining notes are on the crystal's structure and ground state.", "r²SCAN puts Cu's and Ag's filled d levels too high, so such a compound's gap is typically 1 to 2 eV too narrow, and can close."], "caution": "Some of these results are doubtful; see the notes after them.", "values": {"lines_allowed_by_symmetry": 30, "strongest_line_cm-1": 81, "strongest_line_percent_of_area": 20, "strongest_line_efficiency_1e-9_per_cm_per_sr": 42, "total_efficiency_1e-9_per_cm_per_sr": 200, "lines": [{"frequency_cm-1": 20, "symmetry": "A″", "area_percent_of_strongest": null, "kinetic_energy_and_motion": "Ag 48%, F 45%"}, {"frequency_cm-1": 45, "symmetry": "A′", "area_percent_of_strongest": null, "kinetic_energy_and_motion": "Ag 73%, F 27%"}, {"frequency_cm-1": 54, "symmetry": "A″", "area_percent_of_strongest": 9, "kinetic_energy_and_motion": "Ag 73%, F 26%"}, {"frequency_cm-1": 64, "symmetry": "A′", "area_percent_of_strongest": 12, "kinetic_energy_and_motion": "Ag 58%, F 30%"}, {"frequency_cm-1": 81, "symmetry": "A′", "area_percent_of_strongest": 100, "kinetic_energy_and_motion": "Ag 52%, F 46%"}, {"frequency_cm-1": 91, "symmetry": "A″", "area_percent_of_strongest": 11, "kinetic_energy_and_motion": "Ag 55%, F 45%"}, {"frequency_cm-1": 96, "symmetry": "A′", "area_percent_of_strongest": 16, "kinetic_energy_and_motion": "Ag 82%"}, {"frequency_cm-1": 102, "symmetry": "A″", "area_percent_of_strongest": 14, "kinetic_energy_and_motion": "F 52%, Ag 48%"}, {"frequency_cm-1": 109, "symmetry": "A″", "area_percent_of_strongest": 10, "kinetic_energy_and_motion": "F 48%, Ag 34%, Hf 18%"}, {"frequency_cm-1": 114, "symmetry": "A′", "area_percent_of_strongest": 43, "kinetic_energy_and_motion": "F 59%, Ag 26%; bends HfF₇ groups"}, {"frequency_cm-1": 122, "symmetry": "A″", "area_percent_of_strongest": 2, "kinetic_energy_and_motion": "Ag 57%, F 43%; stretches Ag–F"}, {"frequency_cm-1": 145, "symmetry": "A″", "area_percent_of_strongest": "<1", "kinetic_energy_and_motion": "F 66%, Ag 29%; stretches Ag–F"}, {"frequency_cm-1": 153, "symmetry": "A′", "area_percent_of_strongest": 7, "kinetic_energy_and_motion": "Ag 43%, F 32%, Hf 25%"}, {"frequency_cm-1": 158, "symmetry": "A′", "area_percent_of_strongest": 13, "kinetic_energy_and_motion": "Ag 52%, F 34%; stretches Ag–F"}, {"frequency_cm-1": 208, "symmetry": "A″", "area_percent_of_strongest": 13, "kinetic_energy_and_motion": "F 91%; bends HfF₇ groups"}, {"frequency_cm-1": 211, "symmetry": "A′", "area_percent_of_strongest": 41, "kinetic_energy_and_motion": "F 97%; bends HfF₇ groups"}, {"frequency_cm-1": 225, "symmetry": "A″", "area_percent_of_strongest": 2, "kinetic_energy_and_motion": "F 78%, Hf 20%; bends HfF₇ groups"}, {"frequency_cm-1": 251, "symmetry": "A′", "area_percent_of_strongest": 4, "kinetic_energy_and_motion": "F 76%, Hf 21%; bends HfF₇ groups"}, {"frequency_cm-1": 257, "symmetry": "A′", "area_percent_of_strongest": 6, "kinetic_energy_and_motion": "F 84%; bends HfF₇ groups"}, {"frequency_cm-1": 268, "symmetry": "A′", "area_percent_of_strongest": 21, "kinetic_energy_and_motion": "F 91%; bends HfF₇ groups"}, {"frequency_cm-1": 285, "symmetry": "A″", "area_percent_of_strongest": 3, "kinetic_energy_and_motion": "F 99%; bends HfF₇ groups"}, {"frequency_cm-1": 335, "symmetry": "A′", "area_percent_of_strongest": 12, "kinetic_energy_and_motion": "F 99%; stretches Hf–F antisymmetrically"}, {"frequency_cm-1": 340, "symmetry": "A″", "area_percent_of_strongest": 11, "kinetic_energy_and_motion": "F 99%; bends HfF₇ groups"}, {"frequency_cm-1": 355, "symmetry": "A′", "area_percent_of_strongest": 20, "kinetic_energy_and_motion": "F 99%; bends HfF₇ groups"}, {"frequency_cm-1": 395, "symmetry": "A′", "area_percent_of_strongest": 11, "kinetic_energy_and_motion": "F 95%; stretches Hf–F antisymmetrically"}, {"frequency_cm-1": 402, "symmetry": "A″", "area_percent_of_strongest": 15, "kinetic_energy_and_motion": "F 92%; stretches Hf–F antisymmetrically"}, {"frequency_cm-1": 424, "symmetry": "A′", "area_percent_of_strongest": 11, "kinetic_energy_and_motion": "F 88%; stretches Hf–F antisymmetrically"}, {"frequency_cm-1": 433, "symmetry": "A′", "area_percent_of_strongest": 11, "kinetic_energy_and_motion": "F 95%; stretches Hf–F antisymmetrically"}, {"frequency_cm-1": 451, "symmetry": "A″", "area_percent_of_strongest": 5, "kinetic_energy_and_motion": "F 96%; stretches Hf–F antisymmetrically"}, {"frequency_cm-1": 555, "symmetry": "A′", "area_percent_of_strongest": 65, "kinetic_energy_and_motion": "F 100%; stretches Hf–F symmetrically"}], "optical_modes_by_where_symmetry_allows_them": {"Raman and infrared": "17A′ + 13A″"}, "mean_electronic_permittivity": 2.91}, "structure": {"cell": {"a": 7.723, "b": 7.587, "c": 6.26, "beta": 119.99}, "sites": [["Ag", "2a", 0, 0, 0], ["Ag", "4b", 0.0086, 0.2142, 0.6043], ["Hf", "2a", 0.5547, 0, 0.1056], ["F", "2a", 0.3402, 0, 0.2049], ["F", "2a", 0.6288, 0, 0.8291], ["F", "2a", 0.8664, 0, 0.2779], ["F", "4b", 0.1432, 0.2883, 0.3343], ["F", "4b", 0.364, 0.1878, 0.8619]], "relaxed_in": "r²SCAN", "starting_structure": "a calculated one from the Alexandria database"}, "ground_state": {"method": "r²SCAN", "program": "dft", "energy_above_hull_meV_per_atom": 14, "magnetic_order": "none"}, "notes_on_the_results": {"notes": ["Its lines under 50 cm⁻¹ aren't counted among the strongest, in the shares or in the efficiencies. They lie close to the laser's own line, and their areas go nearly as the inverse square of an unsure frequency. As calculated, and in percent of the strongest line above 50 cm⁻¹, those areas are 35 at 20 and 117 at 45 cm⁻¹.", "In the vibration at 81 cm⁻¹, with the largest move of an atom taken as 0.1 Å, the first-order changes of length include −0.06 to +0.16 Å for Ag–F (2.28 to 2.56 Å long, and changing most at 2.51).", "For the three strongest lines above 50 cm⁻¹, the sites with at least 15% of the kinetic energy are: Ag1 (35%), Ag2 (17%) and F5 (16%) in the A′ line at 81 cm⁻¹; F4 (37%), F5 (25%) and F1 (19%) in the A′ line at 555 cm⁻¹; F4 (36%) in the A′ line at 114 cm⁻¹. An element's sites are numbered in the structure's order.", "With a least direct gap of only 2.06 eV in r²SCAN, the Raman strengths are rough, and in our test a gap of 1.2 eV gave ZnO the wrong strongest line. They grow fast as a gap narrows, so any error in the gap shows in them, and a laser of 2.33 eV that is near the real gap, or above it, gives other strengths, by resonance.", "The polar mode at 20 cm⁻¹ is so soft that a small error in the forces would move it far.", "The remaining notes are on the crystal's structure and ground state.", "In a separate calculation of its elastic constants at 0 K, a strain lowered the structure's energy, so it came out mechanically unstable. These values are for it undistorted."]}, "run_times": {"this_property": ["r²SCAN DFPT Γ-point phonons, permittivity and Born charges with their ground state (11 atoms, 100 k-points, further k-points of its own for the field's response): 63 s on 16 vCPUs (AMD EPYC).", "r²SCAN DFPT Raman tensors and χ⁽²⁾ with their ground state (11 atoms, 100 k-points, further k-points of its own for the field's response): 3.1 min on 16 vCPUs (Intel Xeon).", "Together these used 66 vCPU-minutes."]}}